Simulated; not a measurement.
{"formula": "VPd8Zn2", "space_group": "C2/m", "property": "relaxed structure and formation energy", "method": {"name": "r²SCAN", "program": "dft", "known_error": "On magnetic metals in our tests, it missed measured formation enthalpies by 0.08 eV per atom and volumes by 2% on average. Its competing phases and elements may have used any of our builds. Put on one zero, their energies agreed within 0.13 meV per atom in nine of ten, but about one magnetic run in fifty ended in another state."}, "notes": ["A learned potential took the relaxation's first steps, and DFT finished it. No distortion of lower symmetry was looked for, except any that an order of spins or orbitals brings, so the crystal may be unstable against one.", "The hull is built from a list of measured and predicted phases of these elements, in the same method. Most of those were relaxed by a learned potential and then loosely by DFT, which in a few left the potential's cell as it was.", "In our tests the cohesive energies of 22 transition metals missed by 0.4 eV per atom on average, and a compound carries its elements' errors in proportion.", "The states at the Fermi level are averaged over about 0.1 eV.", "A label such as Pd1 counts that element's sites, in the structure's order.", "The formation energy is relative to bcc V, fcc Pd (ferromagnetic in r²SCAN, unlike the real metal; the moments lower that metal by about 10 meV per Pd atom) and hcp Zn.", "Our list of phases has no other structure of this formula, so none was compared.", "A non-collinear magnetic order, of which none was calculated, may be lower.", "r²SCAN can give a metal moments that are too large, or that the real one lacks, and can choose the wrong order."], "structure": {"cell": {"a": 13.717, "b": 3.98, "c": 6.128, "beta": 107.11}, "sites": [["V", "2a", 0, 0, 0], ["Pd", "4i", 0.0986, 0, 0.4571], ["Pd", "4i", 0.1791, 0, 0.9215], ["Pd", "4i", 0.3582, 0, 0.8072], ["Pd", "4i", 0.4572, 0, 0.2701], ["Zn", "4i", 0.2777, 0, 0.3538]], "relaxed_in": "r²SCAN", "before_relaxation": {"source": "a calculated one from the Alexandria database", "space_group": "C2/m", "cell": {"a": 13.888, "b": 3.994, "c": 6.175, "beta": 106.94}, "sites": [["V", "2a", 0, 0, 0], ["Pd", "4i", 0.0972, 0, 0.4534], ["Pd", "4i", 0.179, 0, 0.9199], ["Pd", "4i", 0.3605, 0, 0.8118], ["Pd", "4i", 0.4574, 0, 0.2684], ["Zn", "4i", 0.278, 0, 0.3548]]}}, "values": {"formation_energy_eV_per_atom": -0.334, "energy_above_hull_meV_per_atom": 42, "cohesive_energy_eV_per_atom": 4.01, "band_gap_eV": 0.0, "states_at_fermi_level_per_eV_per_atom": 0.6, "unenhanced_sommerfeld_coefficient_mJ_per_K2_per_mol_of_atoms": 1.41, "density_g_per_cm3": 10.73, "volume_Å3_per_atom": 14.53, "magnetic_order": "antiferromagnetic", "kind_of_order_is_decided_in_this_method": true, "net_moment_μB_per_formula_unit": 0.0, "dimensions_of_bonding": 3, "is_polar": false, "nearest_neighbours_Å": {"Pd–Zn": 2.6, "V–Pd": 2.64}, "neighbours": {"V": "12 Pd at 2.64 to 2.79 Å [cuboctahedron]", "Pd1": "3 Zn (2 at 2.65 and 1 at 2.71 Å), 1 V at 2.73 Å and 8 Pd at 2.73 to 2.90 Å [cuboctahedron]", "Pd2": "3 Zn (1 at 2.60 and 2 at 2.78 Å), 1 V at 2.64 Å and 8 Pd (1 at 2.73, 2 at 2.74 and 5 at 2.75 Å) [cuboctahedron]", "Pd3": "3 Zn (1 at 2.67 and 2 at 2.71 Å), 7 Pd at 2.71 to 2.76 Å and 2 V at 2.79 Å [cuboctahedron]", "Pd4": "1 Zn at 2.66 Å, 9 Pd at 2.71 to 2.84 Å and 2 V at 2.76 Å [cuboctahedron]", "Zn": "10 Pd at 2.60 to 2.78 Å and 2 Zn at 2.92 Å [cuboctahedron]"}, "shortest_distances_of_other_pairs_Å": {"V–Zn": 3.79, "V–V": 3.98}, "lowest_mixture_of_other_formulas": [{"formula": "VPd6Zn", "space_group": "P4/mmm", "share_of_atoms": 0.727, "formation_energy_eV_per_atom": -0.337, "structure_is_from": "Alexandria"}, {"formula": "Pd2Zn", "space_group": "Pnma", "share_of_atoms": 0.273, "formation_energy_eV_per_atom": -0.48, "structure_is_from": "the Materials Project"}], "energy_above_that_mixture_meV_per_atom": 42}, "run_times": {"relaxation_and_ground_state": ["The learned potential PET-OMat, first guess at the structure, which DFT may not use (11 atoms): 7 s on 4 vCPUs (Intel Xeon).", "r²SCAN single point, 2 runs (11 atoms): 28 s (336 k-points, light settings) and 29 s (72 k-points, spin-polarised) on 4 vCPUs (Intel Xeon).", "r²SCAN single point, 13 runs (spin-polarised): from 9 s (11 atoms, 288 k-points, light settings) to 1.9 min (22 atoms, 168 k-points, light settings) on 16 vCPUs, summing to 8.7 min.", "r²SCAN relaxation, 2 runs (spin-polarised): 19 s (11 atoms, 240 k-points, 5 steps) and 73 s (22 atoms, 150 k-points, 4 steps) on 16 vCPUs.", "r²SCAN single point with band energies, 2 runs (22 atoms, 320 k-points, spin-polarised): 1.8 min (bands at 210 k-points) and 3.1 min (bands at 211 k-points) on 16 vCPUs.", "Together these used 4.1 vCPU-hours."]}}